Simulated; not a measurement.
{"property": "formation energy and charge levels of a defect in a 2D semiconductor or insulator", "host": "monolayer MoS₂ (2H)", "formula": "MoS2", "defect": "Pt on a site of Mo", "symbol": "Pt_Mo", "series": ["Atoms on a site of Mo, in monolayer MoS₂, with what is put in changing", "Monolayers with Pt on the site of a cation, with the host changing"], "method": "Plane-wave PAW DFT in our DFT code, on a free-standing monolayer that repeats only in its plane, with no symmetry and no vibrations. r²SCAN+rVV10 made 82 rough relaxations in a cell of 48 sites at one k-point, from different sites, remade bonds, random moves and net spins, and from the lowest neutral shapes among 120 relaxations in the learned potential PET-MAD and in another. r²SCAN+rVV10 relaxed the lowest few at each charge in the main cell of 108 sites at Γ, and HSE06, which has no dispersion here, relaxed the lowest few of those, and each charge's shape at the next. r²SCAN+rVV10 also tried HSE06's lowest. rev-vdW-DF2 relaxed only r²SCAN+rVV10's lowest, or failing that HSE06's. Each of these three functionals has its own lattice, which is held. Forces were brought under 0.025 eV/Å. The charges from −2 to +2 were tried. The screened hybrid is a single point on HSE06's structure. It is r²SCAN with a share of exact exchange that follows the sheet's calculated screening, from 6% at short range to 100% at long range. Spin–orbit coupling is only in the values that name it, which are single points with any moment along the normal. Each listed charge's lowest state in the main cell was tested by our DFT code's search for lower electronic states. A charged cell is corrected to a lone defect by our own form of the dielectric-slab correction (after Komsa and others, Phys. Rev. X 4, 031044), with r²SCAN+rVV10's static polarisabilities and the far atoms' potentials.", "lab_check_and_known_error": "This kind missed its lab check for levels, sites and ionisation energies, and passed it for the type of doping. The levels were measured by tunnelling in Mo and W dichalcogenides on substrates, while these sheets are free, and are themselves uncertain by 0.1 to 0.35 eV. With spin–orbit shifts added, HSE06's one-electron levels missed 21 measured depths by 0.30 eV on average (14% of the gap, against a mark of 10%), mostly by being shallower, and ordered 87% of clearly different pairs rightly. Its charge transition levels missed 12 by 0.29 eV (15%), the screened hybrid's by 0.27 (14%), and both ordered only 55% rightly. HSE06 had the measured type of doping in 24 of 26 cases, and the site, shape or spin in 10 of 14, some of them measured on thicker crystals, and two hosts' ionisation energies missed by 3% on average. Before doubtful measurements were set aside those were 25 of 29, 10 of 15 and, for three hosts, 6%. No formation energy was checked against a measurement. In r²SCAN+rVV10, and mostly in Mo and W dichalcogenides, a cell about twice as large moved formation energies and levels by 0.02 eV on average (under 1% of the mean energy or gap), though a shallow carrier's can move by 0.2. In that functional VASP repeated 49 formation energies to 0.02 eV on average (0.7% of their mean size), and 99 levels to under 0.01 eV (0.3% of the gap). In 59 cases from across this kind, a search with three times the starts found an HSE06 state that was over 0.1 eV lower (4% of a typical gap) at 10 of 195 charges, by up to 0.85 eV, though at none in a Mo or W dichalcogenide.", "definitions": "A defect counts as named while its guests stay near their sites and no other atom leaves its own by most of a bond. Other defects of the same atoms, such as swaps, weren't searched in full. Charge transition levels are thermodynamic, between the lowest shapes and spins found at each charge, and include the weakly screened energy of charging a sheet in vacuum. Of the band gaps, only the screened hybrid's and G₀W₀'s have that energy too, so a level just beyond another method's edge (a negative depth) can be inside a free sheet's gap. The screened hybrid's depths can be a few tenths of an eV too large, as its gap is mostly wider than G₀W₀'s and lacks spin–orbit coupling. A substrate or a dielectric would narrow the gap, and make donors and acceptors shallower. A carrier spreads over the cell if its mean weight on the outer half of the atoms is over 60% of that on all. A charge that is only such a carrier isn't counted, and a method that doesn't hold a charge has no value for its levels. A defect that is positive at mid-gap acts as a donor, and one that is negative as an acceptor, while a neutral one may still be a deep trap. There two charges are given where a level lies within 0.1 eV, and a neutral defect's spread carrier counts as given up. The screening length is 2π times the in-plane polarisability. One-electron levels are Kohn–Sham eigenvalues above that method's valence band, aligned by the far atoms with no charge correction. They're among the ten bands on either side of the last filled one, less those that spread over the cell. Without spin or spin–orbit coupling each holds two electrons. HSE06's solid reservoirs have r²SCAN+rVV10's cells, which are scaled to its own minimum unless they hold layers, chains or molecules. In a limit that is rich in one of the host's elements, the monolayer sets the other's, and no further compound is considered. A method in which the monolayer is unstable against its elements has no such limits. Heights count from the bent sheet, and nearest atoms are in Å from the defect's middle, with z along the normal. Moments are Hirshfeld's. A small v is a vacancy.", "notes": ["HSE06 suits metals poorly, so its formation energies that rest on metallic Pt are less sure, though the levels don't rest on that. In HSE06, r²SCAN+rVV10 and rev-vdW-DF2 that metal has a cohesion of about 4.9, 6.1 and 5.9 eV an atom.", "Pt_Mo(0) has another spin within 0.05 eV in HSE06, so its spin is undecided.", "Pt_Mo(0) has opposed moments in HSE06, which favours them, so it may be a broken-symmetry stand-in for the true spin state. Its largest moment is 0.4 μB there, and 0.3 in r²SCAN+rVV10."], "host_values": {"lattice_constants_Å": {"HSE06": [3.15], "r²SCAN+rVV10": [3.172], "rev-vdW-DF2": [3.17]}, "bonds_in_HSE06_Å": {"Mo–S": [2.39]}, "band_gap_eV": {"HSE06": 2.22, "screened hybrid": 2.75, "r²SCAN+rVV10": 1.77, "rev-vdW-DF2": 1.73, "r²SCAN+rVV10 with spin–orbit coupling": 1.73, "G₀W₀ from r²SCAN, on HSE06's structure": 2.49}, "valence_band_from_the_vacuum_eV": {"HSE06": -6.38, "screened hybrid": -6.66, "r²SCAN+rVV10": -6.16, "rev-vdW-DF2": -6.16, "r²SCAN+rVV10 with spin–orbit coupling": -6.12}, "static_screening_length_in_r²SCAN+rVV10_Å": 42.2, "formation_energy_eV_per_formula_unit": {"HSE06": -2.92, "r²SCAN+rVV10": -2.78, "rev-vdW-DF2": -2.68}}, "formation_energy_when_neutral_eV": {"from fcc Pt and bcc Mo": {"HSE06": 5.09, "r²SCAN+rVV10": 4.97, "rev-vdW-DF2": 4.87}, "on the two limits": "They are lower bounds, since a guest's own compounds with the host's elements may form first, which can raise them by several eV.", "Mo-rich, with Pt from fcc Pt": {"HSE06": 5.09, "r²SCAN+rVV10": 4.97, "rev-vdW-DF2": 4.87}, "S-rich, with Pt from fcc Pt": {"HSE06": 2.17, "r²SCAN+rVV10": 2.19, "rev-vdW-DF2": 2.19}}, "charge_with_the_Fermi_level_at_mid_gap": {"HSE06": "0", "screened hybrid": "0", "r²SCAN+rVV10": "0", "rev-vdW-DF2": "0"}, "charges_stable_within_the_gap": {"HSE06": [1, 0, -1], "screened hybrid": [1, 0, -1]}, "charge_transition_levels": [{"transition": "(+2/+1)", "from_the_vacuum_eV": {"HSE06": -6.82, "screened hybrid": -6.8, "r²SCAN+rVV10": -6.81, "rev-vdW-DF2": -6.78, "r²SCAN+rVV10 with spin–orbit coupling": -6.81}, "above_the_valence_band_eV": {"HSE06": -0.45, "screened hybrid": -0.14, "r²SCAN+rVV10": -0.65, "rev-vdW-DF2": -0.62, "r²SCAN+rVV10 with spin–orbit coupling": -0.69}, "below_the_conduction_band_eV": {"HSE06": 2.67, "screened hybrid": 2.9, "r²SCAN+rVV10": 2.42, "rev-vdW-DF2": 2.35, "r²SCAN+rVV10 with spin–orbit coupling": 2.42}}, {"transition": "(+1/0)", "from_the_vacuum_eV": {"HSE06": -5.81, "screened hybrid": -5.81, "r²SCAN+rVV10": -5.83, "rev-vdW-DF2": -5.87, "r²SCAN+rVV10 with spin–orbit coupling": -5.84}, "above_the_valence_band_eV": {"HSE06": 0.57, "screened hybrid": 0.85, "r²SCAN+rVV10": 0.33, "rev-vdW-DF2": 0.29, "r²SCAN+rVV10 with spin–orbit coupling": 0.29}, "below_the_conduction_band_eV": {"HSE06": 1.66, "screened hybrid": 1.9, "r²SCAN+rVV10": 1.44, "rev-vdW-DF2": 1.44, "r²SCAN+rVV10 with spin–orbit coupling": 1.44}}, {"transition": "(0/-1)", "from_the_vacuum_eV": {"HSE06": -4.75, "screened hybrid": -4.74, "r²SCAN+rVV10": -4.79, "rev-vdW-DF2": -4.81, "r²SCAN+rVV10 with spin–orbit coupling": -4.79}, "above_the_valence_band_eV": {"HSE06": 1.62, "screened hybrid": 1.92, "r²SCAN+rVV10": 1.37, "rev-vdW-DF2": 1.35, "r²SCAN+rVV10 with spin–orbit coupling": 1.34}, "below_the_conduction_band_eV": {"HSE06": 0.6, "screened hybrid": 0.84, "r²SCAN+rVV10": 0.39, "rev-vdW-DF2": 0.38, "r²SCAN+rVV10 with spin–orbit coupling": 0.39}}, {"transition": "(-1/-2)", "from_the_vacuum_eV": {"HSE06": -3.81, "screened hybrid": -3.8, "r²SCAN+rVV10": -3.84, "rev-vdW-DF2": -3.9, "r²SCAN+rVV10 with spin–orbit coupling": -3.85}, "above_the_valence_band_eV": {"HSE06": 2.57, "screened hybrid": 2.85, "r²SCAN+rVV10": 2.32, "rev-vdW-DF2": 2.26, "r²SCAN+rVV10 with spin–orbit coupling": 2.27}, "below_the_conduction_band_eV": {"HSE06": -0.35, "screened hybrid": -0.1, "r²SCAN+rVV10": -0.55, "rev-vdW-DF2": -0.53, "r²SCAN+rVV10 with spin–orbit coupling": -0.55}}], "agreement_of_the_methods": "HSE06, r²SCAN+rVV10 and rev-vdW-DF2 agree on the sign of the formation energy from the elements, and span 0.22 eV, or 4% of the largest. HSE06, screened hybrid, r²SCAN+rVV10 and rev-vdW-DF2 agree on its charge at mid-gap. From the vacuum, the 4 functionals' (+2/+1) levels span 0.04 eV, or 2% of HSE06's gap. From the vacuum, the 4 functionals' (+1/0) levels span 0.06 eV, or 3% of HSE06's gap. From the vacuum, the 4 functionals' (0/-1) levels span 0.07 eV, or 3% of HSE06's gap. From the vacuum, the 4 functionals' (-1/-2) levels span 0.10 eV, or 5% of HSE06's gap.", "states": [{"charge": 2, "method": "HSE06", "net_spin_μB": 0, "structure": "One Pt lies 0.26 Å along the normal and 0.38 Å sideways from a site of Mo, with 5 S at 2.32 (×2), 2.38 (×2) and 2.47 Å and 4 Mo at 2.90 (×2) and 3.21 (×2) Å. From it, that site's other neighbours are 1 S at 3.28 Å.", "Bader_charges_e": ["Pt +0.17"], "one_electron_levels_in_the_gap_eV": {"HSE06": ["0.95: empty, 56% on Mo, 36% on S, 8% on Pt", "1.22: empty, 59% on Mo, 34% on S, 8% on Pt", "1.55: empty, 48% on Mo, 37% on S, 15% on Pt", "2.09: empty, 63% on Mo, 29% on S, 8% on Pt", "2.15: empty, 53% on S, 27% on Mo, 21% on Pt"], "r²SCAN+rVV10 with spin–orbit coupling": ["0.44 (×2): empty", "0.70 (×2): empty", "1.05 (×2): empty", "1.53 (×2): empty", "1.57 (×2): empty"]}, "charge_correction_eV": 2.99, "nearest_atoms": ["Pt 0.00 0.00 0.28", "S -1.92 -1.11 1.36", "S 1.26 -1.09 -1.42", "S -0.31 1.63 -1.42", "S -0.32 1.80 1.70", "S 1.40 -1.18 1.70", "S -2.18 -1.26 -1.81", "Mo 1.27 2.60 0.10", "Mo 2.89 -0.20 0.10", "Mo 1.29 -2.93 0.03", "Mo -1.89 2.58 0.03", "Mo -3.53 -0.25 -0.15", "Mo -1.98 -2.93 -0.15", "S 2.88 1.66 1.63", "S 2.83 1.63 -1.45"], "next_states_found": [{"higher_by_eV": {"HSE06": 0.07}, "net_spin_μB": 2, "structure": "One Pt lies 0.13 Å along the normal and 0.34 Å sideways from a site of Mo, with 5 S at 2.32, 2.34, 2.36, 2.41 and 2.46 Å and 5 Mo at 2.89, 2.99, 3.06, 3.37 and 3.40 Å. From it, that site's other neighbours are 1 S at 2.90 Å."}, {"higher_by_eV": {"HSE06": 0.1}, "net_spin_μB": 0, "structure": "One Pt lies 0.14 Å along the normal and 0.35 Å sideways from a site of Mo, with 5 S at 2.32, 2.34, 2.36, 2.40 and 2.45 Å and 5 Mo at 2.89, 2.98, 3.06, 3.38 and 3.40 Å. From it, that site's other neighbours are 1 S at 2.93 Å. Its moments are opposed (a broken-symmetry state), so this isn't a true gap between multiplets."}]}, {"charge": 1, "method": "HSE06", "net_spin_μB": 1, "structure": "One Pt lies 0.26 Å along the normal and 0.47 Å sideways from a site of Mo, with 5 S at 2.31, 2.33 (×2), 2.37 and 2.47 Å and 4 Mo at 2.81, 2.88, 3.10 and 3.40 Å. From it, that site's other neighbours are 1 S at 3.28 Å.", "largest_moments_μB": ["Mo 0.41", "Mo 0.38", "Pt 0.06"], "Bader_charges_e": ["Pt +0.19"], "one_electron_levels_in_the_gap_eV": {"HSE06": ["0.12: up, filled, 69% on S, 23% on Mo, 8% on Pt", "0.23: up, filled, 56% on Mo, 40% on S", "1.36: up, empty, 57% on Mo, 35% on S, 8% on Pt", "1.70: up, empty, 49% on Mo, 37% on S, 14% on Pt", "0.13: down, filled, 75% on S, 18% on Mo, 7% on Pt", "1.27: down, empty, 58% on Mo, 35% on S, 7% on Pt", "1.57: down, empty, 61% on Mo, 32% on S, 6% on Pt", "1.78: down, empty, 47% on Mo, 38% on S, 15% on Pt"], "r²SCAN+rVV10 with spin–orbit coupling": ["0.09 (×2): filled", "0.23: filled", "0.74: empty", "0.83: empty", "1.01: empty", "1.20: empty", "1.27: empty", "1.62: empty"]}, "charge_correction_eV": 0.75, "nearest_atoms": ["Pt 0.00 0.00 0.28", "S 1.16 -1.23 -1.38", "S -1.85 -1.26 1.34", "S -0.32 1.75 1.75", "S 1.32 -1.33 1.67", "S -0.29 1.57 -1.43", "S -2.13 -1.41 -1.79", "Mo 1.27 2.50 0.12", "Mo 2.85 -0.36 0.10", "Mo -1.87 2.45 0.05", "Mo -3.49 -0.41 -0.15", "Mo 1.26 -3.14 0.03", "Mo -1.95 -3.14 -0.14", "S 2.86 1.51 1.63", "S 2.81 1.49 -1.44"], "next_states_found": [{"higher_by_eV": {"HSE06": 0.19}, "net_spin_μB": 3, "structure": "One Pt lies 0.41 Å sideways from a site of Mo, with 6 S at 2.34 (×4), 2.64 and 2.76 Å and 4 Mo at 2.85 (×2) and 3.28 (×2) Å."}]}, {"charge": 0, "method": "HSE06", "net_spin_μB": 0, "structure": "One Pt lies 0.25 Å along the normal and 0.55 Å sideways from a site of Mo, with 5 S at 2.31 (×2), 2.34 (×2) and 2.49 Å and 4 Mo at 2.78 (×2) and 3.30 (×2) Å. From it, that site's other neighbours are 1 S at 3.30 Å.", "largest_moments_μB": ["Mo -0.39", "Mo 0.39", "Mo 0.33", "Mo -0.33"], "Bader_charges_e": ["Pt +0.23"], "one_electron_levels_in_the_gap_eV": {"HSE06": ["0.30: up, filled, 76% on S, 16% on Mo, 7% on Pt", "0.51: up, filled, 56% on Mo, 38% on S, 6% on Pt", "1.64: up, empty, 62% on Mo, 33% on S, 5% on Pt", "1.94: up, empty, 51% on Mo, 37% on S, 13% on Pt", "0.30: down, filled, 76% on S, 16% on Mo, 7% on Pt", "0.51: down, filled, 56% on Mo, 38% on S, 6% on Pt", "1.64: down, empty, 62% on Mo, 33% on S, 5% on Pt", "1.94: down, empty, 51% on Mo, 36% on S, 13% on Pt"], "r²SCAN+rVV10 with spin–orbit coupling": ["0.27 (×2): filled", "0.50 (×2): filled", "1.10 (×2): empty", "1.43 (×2): empty"]}, "nearest_atoms": ["Pt 0.00 0.00 0.28", "S -1.96 -1.13 1.30", "S 1.10 -1.20 -1.39", "S -0.49 1.56 -1.39", "S -0.50 1.75 1.71", "S 1.26 -1.31 1.71", "S -2.25 -1.30 -1.77", "Mo 1.10 2.54 0.11", "Mo 2.75 -0.32 0.11", "Mo -2.09 -3.03 -0.14", "Mo -3.67 -0.30 -0.14", "Mo 1.15 -3.09 0.04", "Mo -2.10 2.54 0.04", "S 2.71 1.56 1.63", "S 2.66 1.54 -1.44"], "next_states_found": [{"higher_by_eV": {"HSE06": 0.03}, "net_spin_μB": 2, "structure": "One Pt lies 0.26 Å along the normal and 0.52 Å sideways from a site of Mo, with 5 S at 2.31 (×2), 2.34 (×2) and 2.48 Å and 4 Mo at 2.79 (×2) and 3.31 (×2) Å. From it, that site's other neighbours are 1 S at 3.30 Å."}, {"higher_by_eV": {"HSE06": 0.08}, "net_spin_μB": 0, "structure": "One Pt lies 0.25 Å along the normal and 0.54 Å sideways from a site of Mo, with 5 S at 2.31 (×2), 2.33 (×2) and 2.47 Å and 4 Mo at 2.76, 2.85, 3.06 and 3.47 Å. From it, that site's other neighbours are 1 S at 3.27 Å."}]}, {"charge": -1, "method": "HSE06", "net_spin_μB": 1, "structure": "One Pt lies 0.26 Å along the normal and 0.59 Å sideways from a site of Mo, with 5 S at 2.31 (×4) and 2.49 Å and 4 Mo at 2.74, 2.76, 3.29 and 3.39 Å. From it, that site's other neighbours are 1 S at 3.31 Å.", "largest_moments_μB": ["Mo 0.48", "Mo 0.33", "Mo -0.26", "Mo 0.13", "S 0.07", "Pt 0.07", "S 0.06"], "Bader_charges_e": ["Pt +0.24"], "one_electron_levels_in_the_gap_eV": {"HSE06": ["0.36: up, filled, 79% on S, 15% on Mo, 6% on Pt", "0.64: up, filled, 57% on Mo, 37% on S, 6% on Pt", "0.89: up, filled, 59% on Mo, 34% on S, 6% on Pt", "2.06: up, empty, 52% on Mo, 36% on S, 12% on Pt", "0.51: down, filled, 78% on S, 16% on Mo, 6% on Pt", "0.89: down, filled, 62% on Mo, 34% on S", "1.78: down, empty, 63% on Mo, 32% on S, 5% on Pt", "2.16: down, empty, 46% on Mo, 41% on S, 13% on Pt"], "r²SCAN+rVV10 with spin–orbit coupling": ["0.36: filled", "0.49: filled", "0.63: filled", "0.87 (×2): filled", "1.27: empty", "1.57: empty", "1.62: empty"]}, "charge_correction_eV": 0.76, "nearest_atoms": ["Pt 0.00 0.00 -0.29", "S -1.94 -1.20 -1.29", "S 1.03 -1.26 1.35", "S -0.52 1.74 -1.73", "S 1.21 -1.38 -1.70", "S -0.50 1.53 1.38", "S -2.22 -1.35 1.75", "Mo 1.09 2.51 -0.12", "Mo 2.73 -0.39 -0.12", "Mo -3.66 -0.36 0.14", "Mo -2.08 -3.12 0.13", "Mo -2.12 2.51 -0.05", "Mo 1.12 -3.19 -0.05", "S 2.69 1.50 -1.64", "S 2.64 1.48 1.43"], "next_states_found": [{"higher_by_eV": {"HSE06": 0.4}, "net_spin_μB": 3, "structure": "One Pt lies 0.21 Å along the normal and 0.57 Å sideways from a site of Mo, with 5 S at 2.31 (×4) and 2.61 Å and 4 Mo at 2.77 (×2) and 3.30 (×2) Å. From it, that site's other neighbours are 1 S at 3.30 Å."}]}, {"charge": -2, "method": "HSE06", "net_spin_μB": 0, "structure": "One Pt lies 0.27 Å along the normal and 0.61 Å sideways from a site of Mo, with 5 S at 2.31 (×4) and 2.44 Å and 4 Mo at 2.74 (×2) and 3.39 (×2) Å. From it, that site's other neighbours are 1 S at 3.30 Å.", "Bader_charges_e": ["Pt +0.26"], "one_electron_levels_in_the_gap_eV": {"HSE06": ["0.03: filled, 63% on Mo, 36% on S", "0.68: filled, 80% on S, 15% on Mo, 6% on Pt", "0.88: filled, 61% on Mo, 34% on S, 5% on Pt", "1.23: filled, 61% on Mo, 34% on S, 5% on Pt"], "r²SCAN+rVV10 with spin–orbit coupling": ["0.04 (×2): filled", "0.66 (×2): filled", "0.86 (×2): filled", "1.15 (×2): filled"]}, "charge_correction_eV": 3.05, "nearest_atoms": ["Pt 0.00 0.00 0.32", "S 1.94 -1.12 1.28", "S 0.59 1.50 -1.33", "S -1.01 -1.26 -1.33", "S 0.59 1.74 1.72", "S -1.21 -1.38 1.72", "S 2.23 -1.29 -1.74", "Mo -2.70 -0.38 0.13", "Mo -1.03 2.53 0.13", "Mo 2.10 -3.08 -0.12", "Mo 3.72 -0.28 -0.12", "Mo 2.22 2.54 0.06", "Mo -1.09 -3.20 0.06", "S -2.64 1.52 1.64", "S -2.58 1.49 -1.41"], "next_states_found": [{"higher_by_eV": {"HSE06": 0.27}, "net_spin_μB": 2, "structure": "One Pt lies 0.26 Å along the normal and 0.60 Å sideways from a site of Mo, with 5 S at 2.31 (×4) and 2.48 Å and 4 Mo at 2.75 (×2), 3.33 and 3.40 Å. From it, that site's other neighbours are 1 S at 3.35 Å."}]}], "lowest_neutral_shapes_of_the_search": [{"method": "r²SCAN+rVV10, roughly, in the small cell", "above_the_lowest_eV": 0.0, "net_spin_μB": 0, "structure": "One Pt lies 0.25 Å along the normal and 0.58 Å sideways from a site of Mo, with 5 S at 2.32 (×2), 2.35 (×2) and 2.50 Å and 4 Mo at 2.77 (×2) and 3.33 (×2) Å. From it, that site's other neighbours are 1 S at 3.32 Å."}, {"method": "r²SCAN+rVV10, roughly, in the small cell", "above_the_lowest_eV": 0.35, "net_spin_μB": 2, "structure": "One Pt lies 0.51 Å sideways from a site of Mo, with 6 S at 2.34 (×4), 2.71 and 2.77 Å and 4 Mo at 2.79, 2.82, 3.26 and 3.38 Å."}, {"method": "r²SCAN+rVV10, roughly, in the small cell", "above_the_lowest_eV": 0.74, "net_spin_μB": 0, "structure": "One Pt lies 0.32 Å sideways from a site of Mo, with 6 S at 2.36 (×4) and 2.44 (×2) Å and 4 Mo at 2.94 (×2), 3.32 and 3.34 Å."}], "run_times": ["r²SCAN+rVV10 single point in our DFT code (48 atoms): 16 s on 4 vCPUs (AMD EPYC).", "r²SCAN+rVV10 rough relaxations of the search, up to eight in turn, in our DFT code, 19 runs (48 atoms): 40 to 1,047 s each on 4 vCPUs (AMD EPYC, Intel Xeon).", "relaxations with a learned potential, and not DFT (48 atoms): 5 s on one shared H100.", "relaxations with the learned potential PET-MAD, and not DFT (48 atoms): 139 s on 16 vCPUs (AMD EPYC).", "r²SCAN+rVV10 single point in our DFT code, 7 runs (108 atoms): 28 to 176 s each on 16 vCPUs (AMD EPYC, Intel Xeon).", "r²SCAN+rVV10 relaxation in our DFT code, 13 runs (108 atoms): 69 to 461 s each on 16 vCPUs (AMD EPYC, Intel Xeon).", "HSE06 single point in our DFT code (108 atoms): 13 s on one H200.", "HSE06 relaxation in our DFT code, 18 runs (108 atoms): 13 to 41 s each on one H200.", "HSE06 search for a lower electronic state in our DFT code, 5 runs (108 atoms): 30 to 146 s each on one H200.", "HSE06 search for a lower electronic state in our DFT code (108 atoms): 454 s on 32 vCPUs (AMD EPYC).", "r²SCAN+rVV10 search for a lower electronic state in our DFT code, 6 runs (108 atoms): 285 to 844 s each on 16 vCPUs (AMD EPYC).", "screened hybrid single point in our DFT code (108 atoms): 24 s on one H200.", "screened hybrid single point with a search for a lower electronic state in our DFT code, 5 runs (108 atoms): 46 to 116 s each on one H200.", "rev-vdW-DF2 single point in our DFT code (108 atoms): 21 s on 16 vCPUs (AMD EPYC).", "rev-vdW-DF2 relaxation with a search for a lower electronic state in our DFT code, 5 runs (108 atoms): 63 to 452 s each on 16 vCPUs (AMD EPYC, Intel Xeon).", "r²SCAN+rVV10 spin–orbit single point in our DFT code (108 atoms): 11 s on one H200.", "r²SCAN+rVV10 spin–orbit single point with a search for a lower electronic state in our DFT code, 4 runs (108 atoms): 18 to 42 s each on one H200.", "r²SCAN+rVV10 spin–orbit single point with a search for a lower electronic state in our DFT code (108 atoms): 43 s on one H100."]}